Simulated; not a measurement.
{"formula": "La2CoInO6", "space_group": "P2_1/c", "property": "spin–orbit splittings at the band edges", "method": {"name": "r²SCAN with spin–orbit coupling", "program": "dft", "known_error": "In our tests on 11 semiconductors with no atom heavier than tellurium, r²SCAN's split-off energies were typically 5% under the measured ones (in Carrier and Wei, arXiv:cond-mat/0403409), while its gaps are usually too narrow, and its spin splittings have had only one test against measurement (Sakano et al., arXiv:1205.3005)."}, "notes": ["The bands, and so the gap, were made self-consistent with spin–orbit coupling, with no atom moved.", "The crystal has an inversion, which with time reversal keeps every level twofold, so no band's spins are split.", "Coordinates of k are in the reciprocal axes of the conventional cell.", "The remaining notes are on the crystal's structure and ground state.", "In a compound of low-spin Fe, Co or Ni without moments, the gap in r²SCAN+U can be too wide as well as too narrow."], "values": {"r²SCAN_gap_without_the_coupling_eV": 1.64, "r²SCAN_gap_with_the_coupling_eV": 1.61, "valence_top_at": "zone-boundary point k = (0.5, 0.5, −0.5)", "conduction_bottom_at": "Γ", "valence_spin_splitting_meV": 0, "valence_spin_splitting_coefficient_α_eV_Å": 0, "conduction_spin_splitting_meV": 0, "conduction_spin_splitting_coefficient_α_eV_Å": 0}, "structure": {"cell": {"a": 5.593, "b": 5.638, "c": 9.658, "beta": 124.84}, "sites": [["La", "4e", 0.2393, 0.0384, 0.7491], ["Co", "2a", 0, 0, 0], ["In", "2d", 0.5, 0, 0.5], ["O", "4e", 0.1507, 0.224, 0.4527], ["O", "4e", 0.2298, 0.7007, 0.4551], ["O", "4e", 0.3217, 0.0206, 0.2365]], "relaxed_in": "r²SCAN+U (U = 2.3 eV on Co)", "starting_structure": "a calculated one from the Alexandria database"}, "ground_state": {"method": "r²SCAN+U", "program": "dft", "energy_above_hull_meV_per_atom": 28, "magnetic_order": "none"}, "notes_on_the_results": {"notes": ["Without the coupling, neither edge is a threefold level that lies clear of the other bands, so no split-off energy is given."]}, "run_times": {"this_property": ["r²SCAN single point (20 atoms, 36 k-points): 15 s on 4 vCPUs (Intel Xeon).", "r²SCAN single point (20 atoms, 150 k-points): 7 s on 16 vCPUs (AMD EPYC).", "r²SCAN single point with band energies (20 atoms, 36 k-points, bands at 92 k-points): 10 s on 16 vCPUs (AMD EPYC).", "r²SCAN single point with band energies (20 atoms, 36 k-points, bands at 10 k-points): 18 s on 4 vCPUs (Intel Xeon).", "r²SCAN+SOC single point with band energies (20 atoms, 36 k-points, with a search for the band edges over many further k-points): 12 s on 16 vCPUs (AMD EPYC).", "Together these used 9.9 vCPU-minutes."]}}